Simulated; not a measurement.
{"formula": "Ta3NbSe2", "space_group": "P4mm", "property": "plasma frequency and Fermi velocity", "method": {"name": "r²SCAN+rVV10", "program": "The DFT code and BoltzTraP2 26.3.1", "known_error": "In our tests on 28 metals, its plasma frequencies missed the measured ones by 13% in the median and were mostly too high, most of all in the magnets Fe and FeSn, at 1.7 and 2.6 times the measured."}, "notes": ["BoltzTraP2 interpolated the bands from 1125 irreducible k-points. The sums over the Fermi surface are at 300 K, without spin–orbit coupling. The plasma frequency is Drude's, unscreened. All electrons are taken to have one mean free path λ, which isn't calculated. Correlations that make electrons heavier are left out."], "values": {"plasma_frequency_eV": 2.81, "rms_fermi_velocity_1e5_m_per_s": 3.08, "resistivity_times_mean_free_path_1e-16_ohm_m2": 21.6, "lowest_plasma_frequency_eV": 2.1, "highest_plasma_frequency_eV": 3.11, "resistivity_times_mean_free_path_along_best_axis_1e-16_ohm_m2": 18.1, "resistivity_times_mean_free_path_along_worst_axis_1e-16_ohm_m2": 35.2}, "structure": {"cell": {"a": 3.372, "c": 9.945}, "sites": [["Ta", "1a", 0, 0, 0], ["Ta", "1a", 0, 0, 0.3169], ["Ta", "1b", 0.5, 0.5, 0.1536], ["Nb", "1b", 0.5, 0.5, 0.8326], ["Se", "1a", 0, 0, 0.7157], ["Se", "1b", 0.5, 0.5, 0.4388]], "relaxed_in": "r²SCAN+rVV10", "starting_structure": "a calculated one, made by putting other elements into a structure from the Materials Project or the Crystallography Open Database and relaxing it with the learned potential PET-OMat"}, "ground_state": {"method": "r²SCAN+rVV10", "program": "dft", "energy_above_hull_meV_per_atom": 7, "magnetic_order": "none"}, "notes_on_the_results": {"notes": ["The plasma frequency is 3.11 eV in the ab plane and 2.10 along c, with a root mean square of 2.81. On their own k-mesh, these sums have 0.60 states per eV and atom at the Fermi level.", "The resistivity times λ is 18.1 × 10⁻¹⁶ Ω m² in the ab plane and 35.2 along c, with a harmonic mean of 21.6."]}, "run_times": {"this_property": ["r²SCAN+rVV10 single point with band energies, 2 runs (6 atoms, 384 k-points): 15 s (bands at 72 k-points) and 19 s (bands at 180 k-points) on 4 vCPUs (AMD EPYC).", "r²SCAN+rVV10 single point with band energies, 5 runs (6 atoms, 384 k-points): from 9 s (bands at 320 k-points) to 20 s (bands at 1,125 k-points) on 16 vCPUs (AMD EPYC), summing to 63 s.", "BoltzTraP2, band interpolation and Boltzmann transport, 4 runs (6 atoms): from 4 s (5 bands, 72 irreducible k-points) to 11 s (5 bands, 1,125 irreducible k-points) on 4 vCPUs (AMD EPYC), summing to 24 s.", "Together these used 21 vCPU-minutes."]}}